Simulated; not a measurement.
{"formula": "RbLi2PuBr6", "space_group": "R3", "property": "band gap", "method": {"name": "HSE06, without phonons or spin–orbit coupling", "program": "dft", "known_error": "We have no test on such magnets, and in our tests on four magnetic dioxides of actinides HSE06 missed the measured gap by 0.3 eV on average."}, "notes": ["The least direct gap is taken within one spin.", "Spin–orbit coupling, which is left out, splits a partly filled f shell, and may change this gap markedly.", "Coordinates of k are in the reciprocal axes of the conventional cell.", "The remaining notes are on the crystal's structure and ground state.", "A partly filled 5f shell has several states in r²SCAN, and a calculation can end in one that is up to 0.1 eV per atom above the lowest, with another gap and another ranking of the magnetic orders.", "r²SCAN puts the filled 5f levels of plutonium too high and the empty ones too low, so the real gap may be much wider than r²SCAN's, as it was by 1.5 to 2 eV in our tests of three dioxides.", "r²SCAN+rVV10 can choose the wrong magnetic order, or give one to a crystal that really has none."], "caution": "The crystal's structure or ground state is in some doubt; see the notes after the results.", "values": {"band_gap_eV": 3.4, "gap_type": "indirect", "valence_top_at": "Γ", "conduction_bottom_at": "zone-boundary point k = (0, 0.5, 1)", "least_direct_gap_eV": 3.45, "least_direct_gap_at": "Γ", "band_gap_with_spin_orbit_eV": null}, "structure": {"cell": {"a": 7.286, "c": 19.345}, "sites": [["Rb", "3a", 0, 0, 0], ["Li", "3a", 0, 0, 0.2194], ["Li", "3a", 0, 0, 0.7315], ["Pu", "3a", 0, 0, 0.5343], ["Br", "9b", 0.0028, 0.3634, 0.4709], ["Br", "9b", 0.1072, 0.7706, 0.3009]], "relaxed_in": "r²SCAN+rVV10", "starting_structure": "a calculated one from the Alexandria database"}, "ground_state": {"method": "r²SCAN+rVV10", "program": "dft", "energy_above_hull_meV_per_atom": 56, "band_gap_eV": 1.07, "band_gap_with_spin_orbit_eV": 0.93, "magnetic_order": "ferromagnetic", "kind_of_order_is_decided_in_this_method": false}, "notes_on_the_results": {"notes": ["Both edges belong to the majority spin.", "HSE06 with spin–orbit coupling isn't set up here for magnets. The change that the coupling makes in r²SCAN+rVV10 would leave a gap of 3.26 eV, but what it does to this partly filled shell there needn't hold in HSE06.", "The remaining notes are on the crystal's structure and ground state.", "Started from a learned potential's guess instead, DFT relaxes the crystal into another form, with space group R-3 and 34.31 Å³ per atom, which is 10 meV per atom lower, and which the energy above the hull doesn't count.", "The ground state's moments on plutonium are the spins alone, without the orbital moments that spin–orbit coupling brings. The real moments on plutonium, and their order, may be quite different, or they may vanish.", "The magnetic order is undecided, since the lowest states are too close to rank with confidence.", "A distortion to a lower symmetry strains the crystal by up to 0.4% and shifts atoms by up to 0.04 Å, which is averaged out in the structure that is given."]}, "run_times": {"this_property": ["HSE06 single point with band energies, 2 runs (10 atoms, 3×3×3 k-mesh, bands at 8 k-points, spin-polarised): 7.9 to 8.7 min each on 16 vCPUs (Intel Xeon).", "PBEsol+U single point, 3 runs (10 atoms, 12 k-points, spin-polarised): 6 to 27 s each on 4 vCPUs (AMD EPYC), summing to 49 s.", "PBEsol+U search for the lowest filling of the orbitals (10 atoms, 12 k-points, spin-polarised, light settings): 58 s on 4 vCPUs (AMD EPYC).", "Together these used 4.5 vCPU-hours."]}}